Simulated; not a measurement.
{"formula": "MgRuPtSn", "space_group": "Pmmm", "property": "relaxed structure and formation energy", "method": {"name": "r²SCAN", "program": "our DFT code", "known_error": "On alloys and other crystals with few anions or none in our tests, it missed measured formation enthalpies by 0.05 eV per atom and volumes by 1.5% on average. Its competing phases and elements may have used any of our builds. Put on one zero, their energies agreed within 0.13 meV per atom in nine of ten, but about one magnetic run in fifty ended in another state."}, "notes": ["A learned potential took the relaxation's first steps, and DFT finished it. No distortion of lower symmetry was looked for, except any that an order of spins or orbitals brings, so the crystal may be unstable against one.", "The values with spin–orbit coupling rest on a further run, with no atom moved and the spins started along c. All the others leave it out. In our tests on six compounds, our DFT code and VASP differed by 0.01 eV per atom on average in the coupling's effect on the formation energy.", "The hull is built from a list of measured and predicted phases of these elements, in the same method. Most of those were relaxed by a learned potential and then loosely by DFT, which in a few left the potential's cell as it was.", "In our tests the cohesive energies of 22 transition metals missed by 0.4 eV per atom on average, and a compound carries its elements' errors in proportion.", "The states at the Fermi level are averaged over about 0.1 eV.", "Our list of phases has no other structure of this formula, so none was compared.", "r²SCAN puts grey tin, the reference for Sn, about 0.1 eV per atom too far below white tin, the metal (against the real difference in Mehl et al., arXiv:2010.07168). So a metal's formation energy can be about 0.1 eV too high for each Sn atom, as our fit to measured intermetallics also finds, with a wide scatter. That changes its energy above the hull only where elemental Sn is a competing phase."], "caution": "Some of these results are doubtful; see the notes after them.", "structure": {"cell": {"a": 3.394, "b": 4.28, "c": 4.411}, "sites": [["Mg", "1a", 0, 0, 0], ["Ru", "1d", 0.5, 0, 0.5], ["Pt", "1f", 0.5, 0.5, 0], ["Sn", "1g", 0, 0.5, 0.5]], "relaxed_in": "r²SCAN", "before_relaxation": {"source": "a calculated one from the Alexandria database", "space_group": "Pmmm", "cell": {"a": 3.441, "b": 4.297, "c": 4.445}, "sites": [["Mg", "1a", 0, 0, 0], ["Ru", "1d", 0.5, 0, 0.5], ["Pt", "1f", 0.5, 0.5, 0], ["Sn", "1g", 0, 0.5, 0.5]]}}, "values": {"formation_energy_eV_per_atom": -0.462, "energy_above_hull_meV_per_atom": 86, "cohesive_energy_eV_per_atom": 4.7, "band_gap_eV": 0.0, "states_at_fermi_level_per_eV_per_atom": 0.31, "unenhanced_sommerfeld_coefficient_mJ_per_K2_per_mol_of_atoms": 0.74, "density_g_per_cm3": 11.38, "volume_Å3_per_atom": 16.02, "magnetic_order": "ferromagnetic", "kind_of_order_is_decided_in_this_method": false, "net_moment_μB_per_formula_unit": 0.1, "formation_energy_with_spin_orbit_eV_per_atom": -0.441, "band_gap_with_spin_orbit_eV": 0.0, "states_at_fermi_level_with_spin_orbit_per_eV_per_atom": 0.33, "dimensions_of_bonding": 3, "is_polar": false, "nearest_neighbours_Å": {"Mg–Pt": 2.73, "Ru–Sn": 2.73}, "neighbours": {"Mg": "4 Pt at 2.73 Å, 4 Ru at 2.78 Å and 4 Sn at 3.07 Å", "Ru": "4 Sn at 2.73 Å, 4 Mg at 2.78 Å and 4 Pt at 3.07 Å", "Pt": "4 Mg at 2.73 Å, 4 Sn at 2.78 Å and 4 Ru at 3.07 Å", "Sn": "4 Ru at 2.73 Å, 4 Pt at 2.78 Å and 4 Mg at 3.07 Å"}, "shortest_distances_of_other_pairs_Å": {"Mg–Mg": 3.39, "Ru–Ru": 3.39, "Pt–Pt": 3.39, "Sn–Sn": 3.39}, "lowest_mixture_of_other_formulas": [{"formula": "MgPtSn", "space_group": "F-43m", "share_of_atoms": 0.75, "formation_energy_eV_per_atom": -0.731, "structure_is_from": "OQMD"}, {"formula": "Ru", "share_of_atoms": 0.25}], "energy_above_that_mixture_meV_per_atom": 86}, "notes_on_the_results": {"notes": ["Its moments are too faint for the states to be ranked, so the kind of order isn't decided.", "The formation energy is relative to hcp Mg, hcp Ru, fcc Pt and grey Sn.", "DFT often gives a metal weak moments that the real one lacks, so this one's may not be real.", "The moments vanish in a run with spin–orbit coupling, so the magnetic order that is given may exist only without it."]}, "run_times": {"relaxation_and_ground_state": ["The learned potential PET-MAD, first guess at the structure, which DFT may not use (4 atoms): 16 s on 4 vCPUs (AMD EPYC).", "Our DFT code, r²SCAN single point, 12 runs: from 7 s (4 atoms, 480 k-points, light settings) to 19 s (8 atoms, 240 k-points, spin-polarised, light settings) on 4 vCPUs, summing to 2.7 min.", "Our DFT code, r²SCAN relaxation, 2 runs (4 atoms, spin-polarised): 12 s (588 k-points, 6 steps) and 30 s (3,380 k-points, 5 steps) on 16 vCPUs.", "Our DFT code, r²SCAN single point with band energies (4 atoms, 3,380 k-points, bands at 518 k-points, spin-polarised): 19 s on 16 vCPUs (AMD EPYC).", "Our DFT code, r²SCAN single point with density of states (4 atoms, 2,548 k-points, spin-polarised): 9 s on 16 vCPUs (AMD EPYC).", "Our DFT code, r²SCAN+SOC single point with density of states (4 atoms, 2,548 k-points): 60 s on 16 vCPUs (AMD EPYC).", "Together these used 46 vCPU-minutes."]}}